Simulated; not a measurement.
{"material": "amorphous AlN", "defect": "interstitial Cl", "method": "These results are calculated by density functional theory, in the hybrid HSE06 unless a key names another functional. The film is modelled by 6 periodic cells, with no surface, which were chosen from 12 for a low energy and a wide gap. First the learned potential PET-MAD-S 1.6 quenched them from the melt at about 100 K/ps, with springs to keep hot anions from pairing. r²SCAN then aged each by keeping whichever of over 100 local disturbances lowered it, and r²SCAN+rVV10 relaxed it to zero stress. Plain r²SCAN then relaxed its atoms once more. Each site is a random hollow of a cell. The film only relaxes about the defect, and isn't melted or annealed with it, so an impurity that was there during growth may be bonded otherwise. The search can move the defect by a bond or more, and to another place at each charge. Our plane-wave PAW DFT code relaxed each charge at fixed volume and spin, first in r²SCAN (500 eV) from distorted starts and from the neighbouring charges' structures, and then in HSE06 (450 eV) from the best of those, at the k-point (¼, ¼, ¼), with Γ too for the band edges. Spin–orbit coupling and zero-point motion are left out. Charged cells have Kumagai and Oba's correction, and vertical levels that of Gake et al., both in our own code, with the film's dielectric constants from perturbation theory in r²SCAN, at Γ in one to three of its cells.", "known_error": "In our tests, mostly on vacancies, H and main-group guests in oxides and nitrides, a site's thermodynamic level in HSE06 moved by 0.05 eV in VASP at the same structures (root mean square), by 0.2 in a cell four times as large, and by 0.2 with 60% more starts, which moved a mean of six sites by 0.1. Most hardly moved, and a few by 1 eV or more. Those starts moved HSE06's vertical levels by 0.4 eV, and formation energies in both HSE06 and r²SCAN by 0.2, apart from two sites in Si₃N₄. Where we compared them, HSE06's gaps of such cells lay from about 1.5 eV under measured ones (SiO₂ and AlN) to about 1 over (Nb₂O₅), so whether a level near an edge is in a real film's gap isn't settled.", "check_against_measurements": "We found no measured level of an identified defect in an amorphous nitride. In HSE06, eleven vertical levels in amorphous oxides were 0.9 eV from measured absorption, photoemission and detrapping energies (root mean square), which misses our bar of 0.6, though an absorption also has the attraction that these leave out. The error in a change was 1.2 eV, against 2.1 for predicting none. HSE06's thermodynamic levels in two silicate glasses failed against redox potentials in melts: under 80% of pairs were in order, and changes were worse than predicting none. A melt compensates each charge and these cells don't, and the errors follow the defect's charge, by about 1 eV for each unit.", "definitions": "A level is the Fermi level at which two relaxed charges are equal in energy, whatever barrier lies between them. A vertical level keeps the atoms of its first charge, and has no attraction between electron and hole. Each method's edges are its own highest filled and lowest empty levels of the same cell with nothing added. They can be tail states, and they and the film's own traps can lie on the miscoordinated atoms that a fast quench leaves. U is the level at which a charge gains an electron less that at which it loses one. It is given only at sites where every carrier is on or beside the defect, so its mean needn't be the difference of the mean levels. A carrier counts as spread if under about half of it lies in a sphere of 15 atoms' volume. So small a cell can't hold a shallow, hydrogen-like state. A state with no unpaired electron is spin-restricted. Each method has its own state of each charge, which is the lowest that it found, except that one with a spread carrier has to be 0.7 eV lower to count, and one with a carrier trapped elsewhere 0.5 eV. Charges that weren't tried can be lower, as the film itself can trap further carriers. A bond is any contact within 0.45 Å of the covalent radii's sum that no third atom bridges at over 80°. Formation energies have the Fermi level at the method's own valence edge, and exchange atoms with Cl₂ molecules. They leave out what the glass itself gained, where undoing the defect shows a gain. An atom's spin or share is that in its Voronoi cell.", "charges_tried": ["+1", "0", "−1"], "site": "1 of 6", "place_angstrom": [2.99, 7.33, 3.43], "the_host_cells_atoms_by_number_of_bonds_in_r2scan": {"Al": {"3": 3, "4": 49, "5": 2}, "N": {"3": 2, "4": 51, "5": 1}}, "structure_before_relaxing_made_from_the_r2scan_host": {"lattice_angstrom": [[10.972, -0.127, -0.09], [-0.129, 10.337, -0.141], [-0.092, -0.14, 10.443]], "positions_angstrom": {"Al1": [5.47, 5.63, 4.34], "Al2": [7.01, 1.34, 4.86], "Al3": [6.74, 2.03, 1.72], "Al4": [10.19, 6.32, 4.29], "Al5": [3.84, 8.6, 9.27], "Al6": [10.75, 4.83, 9.37], "Al7": [0.8, 8.57, 9.4], "Al8": [9.38, 4.44, 1.67], "Al9": [1.65, 6.93, 5.14], "Al10": [2.84, 5.23, 2.66], "Al11": [7.05, 6.81, 0.55], "Al12": [7.99, 4.62, 7.83], "Al13": [0.64, 9.15, 3.95], "Al14": [5.4, 4.92, 1.94], "Al15": [9.89, 7.21, 7.39], "Al16": [7.62, 1.52, 7.86], "Al17": [5.3, 0.27, 7.46], "Al18": [8.82, 9.22, 3.79], "Al19": [3.38, 9.88, 4.87], "Al20": [5.1, 5.78, 8.97], "Al21": [0.51, 3.76, 3.93], "Al22": [2.85, 6.71, 0.05], "Al23": [0.71, 2.56, 0.64], "Al24": [5.67, 0.58, 10.02], "Al25": [2.01, 1.23, 3.03], "Al26": [10.78, 9.93, 0.9], "Al27": [3.81, 2.55, 0.87], "Al28": [4.61, 7.52, 6.63], "Al29": [10.83, 4.55, 6.49], "Al30": [7.0, 8.49, 8.48], "Al31": [8.34, 4.03, 4.35], "Al32": [1.98, 2.13, 6.27], "Al33": [9.34, 7.15, -0.18], "Al34": [4.79, 7.89, 2.25], "Al35": [5.08, 0.34, 2.57], "Al36": [6.36, 3.67, 9.68], "Al37": [7.57, 9.3, 1.2], "Al38": [2.52, 3.76, 8.76], "Al39": [2.58, 9.75, 1.14], "Al40": [0.64, 7.19, 1.79], "Al41": [4.37, 2.76, 3.86], "Al42": [7.81, 6.54, 2.83], "Al43": [3.14, 4.66, 5.68], "Al44": [10.6, 0.41, 8.47], "Al45": [9.1, 2.41, 10.29], "Al46": [0.74, 9.64, 6.51], "Al47": [8.67, 9.6, 6.28], "Al48": [2.26, 6.15, 7.94], "Al49": [7.73, 6.75, 5.73], "Al50": [2.4, 0.83, 9.16], "Al51": [5.85, 8.85, 4.79], "Al52": [9.99, 1.54, 5.62], "Al53": [9.47, 1.6, 2.7], "Al54": [5.18, 3.38, 6.76], "N55": [8.71, 6.1, 1.23], "N56": [3.77, 8.3, 0.71], "N57": [3.51, 0.99, 1.84], "N58": [4.13, 0.13, 9.01], "N59": [1.88, 8.89, 5.3], "N60": [8.19, 7.98, 7.05], "N61": [5.94, 7.04, 5.39], "N62": [6.19, 1.79, 6.59], "N63": [10.28, 0.98, 10.23], "N64": [6.8, 0.02, 8.61], "N65": [6.06, 4.54, 7.99], "N66": [1.33, 0.89, 7.56], "N67": [0.32, 3.02, 5.7], "N68": [9.24, 0.91, 7.22], "N69": [8.5, 4.9, 6.07], "N70": [7.76, 8.08, 10.09], "N71": [6.0, 5.39, 0.2], "N72": [1.4, 10.07, 10.19], "N73": [8.68, 7.36, 4.2], "N74": [1.93, 4.93, 4.28], "N75": [0.96, 4.72, 8.14], "N76": [0.52, 7.38, 3.55], "N77": [1.17, 9.91, 2.4], "N78": [2.24, 7.64, 8.94], "N79": [10.5, 3.85, 0.26], "N80": [7.4, 9.87, 4.85], "N81": [2.93, 1.44, 4.68], "N82": [0.0, 6.48, 6.11], "N83": [4.41, 6.22, 2.89], "N84": [2.27, 2.5, 10.09], "N85": [6.92, 4.95, 3.31], "N86": [10.84, 8.04, 0.34], "N87": [8.68, 2.14, 4.41], "N88": [3.38, 5.31, 9.24], "N89": [8.44, 2.71, 1.56], "N90": [4.63, 9.35, 6.15], "N91": [3.94, 3.73, 2.26], "N92": [9.92, 4.64, 3.47], "N93": [5.26, 7.59, 8.43], "N94": [9.4, 5.9, 8.72], "N95": [4.79, 4.11, 5.09], "N96": [5.9, 1.79, 3.42], "N97": [3.23, 3.27, 7.09], "N98": [8.01, 3.02, 8.94], "N99": [3.1, 6.41, 6.32], "N100": [10.26, 9.9, 5.0], "N101": [9.12, 10.03, 2.12], "N102": [0.51, 2.34, 2.6], "N103": [4.54, 9.26, 3.49], "N104": [6.39, 0.22, 1.23], "N105": [1.79, 5.93, 1.28], "N106": [6.67, 7.82, 2.07], "N107": [5.6, 2.51, 0.18], "N108": [10.71, 8.84, 7.85], "Cl109": [2.99, 7.33, 3.43]}}, "gap_in_hse06_ev": 3.72, "gap_in_r2scan_ev": 2.96, "levels": [{"charges": "+1/0", "above_valence_edge_in_hse06_ev": 1.44, "below_conduction_edge_in_hse06_ev": 2.28, "above_valence_edge_in_r2scan_ev": 0.76}, {"charges": "0/−1", "above_valence_edge_in_hse06_ev": 1.57, "below_conduction_edge_in_hse06_ev": 2.15, "above_valence_edge_in_r2scan_ev": 1.06}], "vertical_levels": [{"from_charge": "0", "to_charge": "+1", "above_valence_edge_in_hse06_ev": -0.25, "below_conduction_edge_in_hse06_ev": 3.98, "notes_on_hse06": ["Here it lies within the valence band."]}, {"from_charge": "0", "to_charge": "−1", "above_valence_edge_in_hse06_ev": 3.07, "below_conduction_edge_in_hse06_ev": 0.66}], "u_by_charge_in_hse06_ev": {"0": 0.13}, "states_in_hse06": [{"charge": "+1", "unpaired_electrons": 0, "carriers": "on or beside the defect", "lowest_of_the_charges_tried_at_fermi_levels": "below 1.44 eV", "formation_energy_in_hse06_ev": 1.61, "formation_energy_in_r2scan_ev": 2.13, "correction_included_in_hse06_ev": 0.41, "bonds_of_the_added_Cl": "N at 1.72, Al at 2.28, Al at 2.53 Å", "new_bonds_between_anions": ["N83–Cl109 at 1.72 Å"], "other_minima": [{"uncorrected_energy_over_this_in_hse06_ev": 0.78, "unpaired_electrons": 2}], "unpaired_electrons_tried_in_either_method": [0, 2], "starts": {"HSE06": 2, "r²SCAN": 21}, "largest_force_ev_per_angstrom": 0.02, "relaxed_positions_of_atoms_that_moved_over_0.15_angstrom": {"Al6": [11.02, 4.92, 9.65], "Al9": [1.65, 7.05, 5.26], "Al10": [2.33, 4.86, 2.43], "Al21": [0.38, 3.61, 4.03], "Al29": [10.88, 4.53, 6.63], "Al34": [5.03, 8.11, 2.12], "Al40": [0.21, 7.02, 1.74], "N55": [8.98, 6.17, 1.28], "N74": [1.91, 4.58, 4.21], "N83": [4.7, 6.44, 2.9], "N91": [3.89, 3.85, 2.18], "N105": [1.42, 5.81, 0.97], "N106": [6.85, 7.85, 2.05], "Cl109": [3.06, 6.89, 3.16]}}, {"charge": "0", "unpaired_electrons": 1, "carriers": "on or beside the defect", "lowest_of_the_charges_tried_at_fermi_levels": "above 1.44 eV and below 1.57 eV", "formation_energy_in_hse06_ev": 3.05, "formation_energy_in_r2scan_ev": 2.89, "bonds_of_the_added_Cl": "Al at 2.28, Al at 2.32 Å", "atoms_with_most_spin": [{"atom": "N76", "spin": 0.65, "from_the_added_atom_angstrom": 2.4, "bonds": "Al at 1.83, Al at 1.83, Al at 1.84 Å"}, {"atom": "Cl109", "spin": 0.18}], "unpaired_electrons_tried_in_either_method": [1], "starts": {"HSE06": 1, "r²SCAN": 15}, "largest_force_ev_per_angstrom": 0.032, "relaxed_positions_of_atoms_that_moved_over_0.15_angstrom": {"Al6": [11.04, 4.99, 9.66], "Al9": [1.76, 7.12, 5.41], "Al10": [2.98, 5.14, 2.78], "Al14": [5.52, 4.83, 1.89], "Al22": [2.71, 6.77, 0.05], "Al33": [9.29, 7.25, -0.39], "Al40": [-0.01, 7.07, 1.59], "N55": [8.94, 6.2, 1.26], "N74": [2.02, 4.67, 4.27], "N76": [-0.09, 7.63, 3.33], "N83": [4.56, 6.13, 2.79], "N86": [10.67, 8.22, 0.21], "N105": [1.24, 5.99, 0.79], "Cl109": [2.27, 7.31, 3.19]}}, {"charge": "−1", "unpaired_electrons": 0, "lowest_of_the_charges_tried_at_fermi_levels": "above 1.57 eV", "formation_energy_in_hse06_ev": 4.62, "formation_energy_in_r2scan_ev": 3.94, "correction_included_in_hse06_ev": -0.05, "bonds_of_the_added_Cl": "Al at 2.25, Al at 2.29 Å", "unpaired_electrons_tried_in_either_method": [0], "starts": {"HSE06": 1, "r²SCAN": 9}, "largest_force_ev_per_angstrom": 0.012, "relaxed_positions_of_atoms_that_moved_over_0.15_angstrom": {"Al6": [11.02, 5.02, 9.67], "Al9": [1.75, 7.15, 5.46], "Al10": [3.04, 5.11, 2.85], "Al14": [5.54, 4.81, 1.91], "Al18": [8.99, 9.01, 3.7], "Al22": [2.67, 6.78, 0.06], "Al33": [9.27, 7.25, -0.37], "Al40": [-0.02, 7.2, 1.64], "Al46": [0.68, 9.78, 6.47], "Al49": [7.66, 6.69, 5.87], "N55": [8.88, 6.19, 1.24], "N73": [8.5, 7.25, 4.39], "N74": [2.08, 4.53, 4.28], "N76": [-0.42, 7.91, 3.25], "N83": [4.6, 6.12, 2.81], "N86": [10.63, 8.27, 0.18], "N105": [1.16, 6.07, 0.78], "Cl109": [2.21, 7.2, 3.27]}}]}